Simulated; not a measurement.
{"formula": "YNb2Ru2", "space_group": "I4/mmm", "property": "optical response and colour of a metal", "method": {"name": "r²SCAN", "program": "dft", "known_error": "In our tests on 21 metals, its reflectance near 633 nm missed the measured one by 4 percentage points in the median, but by 19 to 28 in copper, TiN and AuAl₂, and in an earlier test by 38 in VN."}, "notes": ["The spectrum is that of independent particles, without local fields or spin–orbit coupling. The free electrons' damping isn't calculated, but taken as 0.1 eV. The transitions between bands are smeared by 0.1 eV, and their lifetimes, which would smooth peaks and dips, are left out.", "A reflectance is a flat surface's at normal incidence, and the colour is that of its mirror reflection in daylight. They and ε are means over polarisations. The film is free-standing and has that mean ε, and the sunlight is AM1.5G. The sphere is far smaller than the wavelength, and a value for a range is a mean over photon energy. The dip is the lowest clear local minimum from 390 to 750 nm, and its place is only rough.", "The lowest plasmon is taken as the first energy at which ε₁ rises through zero with an ε₂ under 2, or under 5 if that zero is sharp. The strongest peak of energy loss can lie far higher. Over 8 eV ε₁ often grazes zero, so the plasmon can be many eV wide, and another zero could have counted. Its energy hasn't been tested against measurement."], "structure": {"cell": {"a": 4.373, "c": 10.474}, "sites": [["Y", "2a", 0, 0, 0], ["Nb", "4d", 0, 0.5, 0.25], ["Ru", "4e", 0, 0, 0.3792]], "relaxed_in": "r²SCAN", "starting_structure": "a calculated one from the Alexandria database"}, "values": {"unscreened_plasma_energy_of_free_electrons_eV": 3.65, "least_unscreened_plasma_energy_over_polarisations_eV": 3.52, "polarisation_of_plasmon_and_onset": "none, as they are those of the mean ε", "lowest_plasmon_eV": 13.53, "interband_onset_eV": null, "reflectance_percent": {"450 nm": 51, "550 nm": 48, "633 nm": 50, "650 nm": 50}, "permittivity_at_633_nm": {"ε1": 7.0, "ε2": 21}, "dip_in_reflectance": {"wavelength_nm": 510, "reflectance_percent": 46}, "interband_ε2": {"0.5 eV": 68, "0.75 eV": 41, "1 eV": 25, "1.25 eV": 17, "1.5 eV": 17, "2 eV": 20, "3 eV": 22, "5 eV": 15}, "colour_CIELAB": {"L*": 75, "a*": 3, "b*": -2, "C*": 4}, "sunlight_absorbed_by_an_opaque_piece_percent": 47, "daylight_through_a_10_nm_film_percent": 24, "width_of_hyperbolic_range_eV": 0.0, "absorption_of_a_small_sphere_in_water_um2_per_um3": {"400 to 700 nm": 9.6, "700 to 1350 nm": 6.0}, "mean_interband_ε2_from_800_to_2500_nm": 30}, "ground_state": {"method": "r²SCAN", "program": "dft", "energy_above_hull_meV_per_atom": 56, "magnetic_order": "none"}, "notes_on_the_results": {"notes": ["The free electrons' plasma energy is 3.65 eV (3.7 across c and 3.5 along c). The mean ε₁ first rises through zero at 1.24 eV, but with an ε₂ of 17 that is too damped to count as a plasmon. The lowest zero that is sharp, or has little loss, is the plasmon at 13.53 eV.", "Up to 8 eV, the mean ε₂ of the transitions between bands has local peaks of 21 at 1.9 eV and 23 at 2.9 eV. It is already over 1 at 0.3 eV, the lowest energy that is looked at, so no onset is given. A clear window, in which it stays under 1 just above the plasmon, is looked for only where the plasmon lies under 5 eV.", "At 633 nm, by axis, ε is 9.4 + 17i across c and 2.1 + 29i along c. Depending on the polarisation, it reflects 46% across c and 58% along c, a contrast of 12 points.", "Between 0.5 and 5 eV, a small sphere of it in water absorbs with its most prominent peak at 1.28 eV, where its cross-section for each volume is 7.6 μm² per μm³ and ε is 1.4 + 15i for the polarisation that absorbs most. By 5 eV that cross-section has risen further, to 36. The sphere's plasmon needs ε₁ near −3.5 and a small ε₂.", "From 3.48 eV to 3.84 eV, ε₁ is negative for one polarisation and positive for another, and that is the widest of several such stretches. But to count as hyperbolic it has to be larger in size than ε₂ in both, and no such range is 0.05 eV wide. Within that stretch it comes nearest at 3.69 eV, where ε is 1.5 + 20i across c and −1.4 + 19i along c."]}, "run_times": {"this_property": ["r²SCAN single point with independent-particle optics (5 atoms, 600 k-points, 90 bands, k·p interpolation between the k-points): 59 s on 4 vCPUs (Intel Xeon)."]}}